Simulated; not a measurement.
{"formula": "C20H20Cl4CuN14", "space_group": "P-1", "property": "relaxed structure and formation energy", "method": {"name": "r²SCAN+rVV10", "program": "dft", "known_error": "On molecular and organic crystals with hydrogen in our tests, none with a Hubbard U, it put 14 formation energies 0.1 eV per atom below their measured enthalpies, and made volumes 5% too small, on average. Its competing phases and elements may have used any of our builds. Put on one zero, their energies agreed within 0.13 meV per atom in nine of ten, but about one magnetic run in fifty ended in another state."}, "notes": ["The hull is built from a list of measured and predicted phases of these elements, in the same method. Most of those were relaxed by a learned potential and then loosely by DFT, which in a few left the potential's cell as it was.", "In our tests the cohesive energies of 22 transition metals missed by 0.4 eV per atom on average, and a compound carries its elements' errors in proportion.", "The formation energy leaves out zero-point energy, which matters with so much hydrogen, and in our tests those of compounds rich in N–H bonds lay 0.06 to 0.19 eV per atom below their measured enthalpies.", "The cohesive energy is relative to free atoms, and not to free molecules.", "An organic compound can lie far above the hull and still keep, since its bonds change only over high barriers.", "The groups are judged by their atoms' distances, and leave out bonds to metals.", "A label such as C1 counts that element's sites, in the structure's order.", "The formation energy is relative to fcc Cu, graphite, N₂ molecules, H₂ molecules and Cl₂ molecules.", "Our list of phases has no other structure of this formula, so none was compared.", "r²SCAN binds monovalent Cu in halides too weakly against divalent Cu and the metal, by 0.3 to 0.5 eV for each Cu atom in our tests against measurement. So it makes the real CuCl, CuBr and CuI unstable, and halides with less Cu too stable.", "Without a U, the gap in r²SCAN+rVV10 of a compound with moments on an open d shell can be several times too narrow.", "r²SCAN+rVV10 can choose the wrong magnetic order, or give one to a crystal that really has none."], "caution": "Some of these results are doubtful; see the notes after them.", "values": {"formation_energy_eV_per_atom": 0.021, "energy_above_hull_meV_per_atom": 352, "cohesive_energy_eV_per_atom": 4.68, "band_gap_eV": 1.44, "gap_is_direct": true, "least_direct_gap_eV": 1.44, "density_g_per_cm3": 1.69, "volume_Å3_per_atom": 10.99, "magnetic_order": "ferromagnetic", "kind_of_order_is_decided_in_this_method": false, "net_moment_μB_per_formula_unit": 1.0, "covalent_groups_of_non_metals_per_formula_unit": {"C8H7ClN6": 2, "C2H3N": 2}, "dimensions_of_bonding": 0, "is_polar": false, "nearest_neighbours_Å": {"N–H": 1.02, "C–H": 1.08, "C–N": 1.15, "N–N": 1.3, "C–Cl": 1.71, "Cu–N": 1.98, "Cu–Cl": 2.32}, "neighbours": {"Cu": "4 N (2 at 1.98 and 2 at 2.65 Å, the nearest two 180° apart) and 2 Cl at 2.32 Å", "C1": "3 N at 1.35 Å", "C2": "1 H at 1.08 Å, 1 N at 1.34 Å and 1 C at 1.38 Å (N–C–C 122°)", "C3, C9 and C10": "1 H at 1.08 Å and 2 C at 1.38 to 1.39 Å (C–C–C 118 to 120°)", "C4": "1 N at 1.15 Å and 1 C at 1.44 Å (N–C–C 179°)", "C5": "1 N at 1.34 Å and 2 C at 1.39 and 1.50 Å", "C6": "2 H at 1.09 and 1.10 Å (108° apart), 1 N at 1.45 Å and 1 C at 1.50 Å (N–C–C 114°)", "C7": "3 H at 1.09 Å and 1 C at 1.44 Å", "C8": "2 N at 1.33 and 1.34 Å (126° apart) and 1 Cl at 1.71 Å", "N1, N3, N5 and N7": "1 N at 1.30 to 1.31 Å and 1 C at 1.33 to 1.35 Å (N–N–C 117°)", "N2": "1 H at 1.02 Å, 2 C at 1.35 and 1.45 Å (C–N–C 121°) and 1 Cu at 2.65 Å", "N4": "2 C at 1.34 Å (119° apart) and 1 Cu at 1.98 Å", "N6": "1 C at 1.15 Å", "H1, H3, H4, H5, H6, H7, H8, H9 and H10": "1 C at 1.08 to 1.10 Å", "H2": "1 N at 1.02 Å, facing 1 N at 1.89 Å (N–H···N 172°)", "Cl1": "1 Cu at 2.32 Å", "Cl2": "1 C at 1.71 Å"}, "shortest_distances_of_other_pairs_Å": {"Cu–C": 2.87}, "lowest_mixture_of_other_formulas": [{"formula": "NH4Cl", "space_group": "P-43m", "share_of_atoms": 0.407, "formation_energy_eV_per_atom": -0.706, "structure_is_from": "the Materials Project"}, {"formula": "C", "share_of_atoms": 0.305}, {"formula": "C3H6N6", "space_group": "P2_1/c", "share_of_atoms": 0.17, "formation_energy_eV_per_atom": -0.23}, {"formula": "N2", "space_group": "P4_2/mnm", "share_of_atoms": 0.102, "formation_energy_eV_per_atom": -0.047, "structure_is_from": "the Materials Project"}, {"formula": "Cu", "share_of_atoms": 0.017}], "energy_above_that_mixture_meV_per_atom": 352}, "structure": {"cell": {"a": 8.109, "b": 8.634, "c": 10.197, "alpha": 83.22, "beta": 67.47, "gamma": 80.01}, "sites": [["Cu", "1a", 0, 0, 0], ["C", "2i", 0.0109, 0.9749, 0.6816], ["C", "2i", 0.099, 0.3068, 0.8958], ["C", "2i", 0.1875, 0.4369, 0.8704], ["C", "2i", 0.2366, 0.517, 0.3159], ["C", "2i", 0.249, 0.1802, 0.0398], ["C", "2i", 0.284, 0.0375, 0.1304], ["C", "2i", 0.2615, 0.3904, 0.4145], ["C", "2i", 0.2948, 0.8516, 0.4921], ["C", "2i", 0.3119, 0.4368, 0.9333], ["C", "2i", 0.3429, 0.3068, 0.0186], ["N", "2i", 0.0225, 0.8213, 0.6608], ["N", "2i", 0.127, 0.9593, 0.2078], ["N", "2i", 0.1243, 0.0726, 0.5923], ["N", "2i", 0.1294, 0.181, 0.9782], ["N", "2i", 0.1715, 0.758, 0.5634], ["N", "2i", 0.2195, 0.6201, 0.2372], ["N", "2i", 0.2705, 0.0083, 0.495], ["H", "2i", -0.0026, 0.3038, 0.852], ["H", "2i", 0.151, 0.8388, 0.2149], ["H", "2i", 0.1561, 0.5375, 0.8054], ["H", "2i", 0.143, 0.3295, 0.4601], ["H", "2i", 0.2828, 0.4396, 0.4996], ["H", "2i", 0.3423, 0.071, 0.2019], ["H", "2i", 0.3793, 0.5389, 0.9183], ["H", "2i", 0.382, 0.9494, 0.0615], ["H", "2i", 0.3782, 0.3047, 0.3613], ["H", "2i", 0.4385, 0.3009, 0.0703], ["Cl", "2i", 0.2675, 0.8583, 0.857], ["Cl", "2i", 0.494, 0.7681, 0.3715]], "relaxed_in": "r²SCAN+rVV10", "before_relaxation": {"source": "a measured one from the Crystallography Open Database", "space_group": "P-1", "cell": {"a": 8.173, "b": 8.743, "c": 10.389, "alpha": 82.66, "beta": 67.77, "gamma": 79.57}, "sites": [["Cu", "1a", 0, 0, 0], ["C", "2i", 0.0161, 0.9712, 0.6833], ["C", "2i", 0.0996, 0.3058, 0.8951], ["C", "2i", 0.1851, 0.4341, 0.8694], ["C", "2i", 0.2397, 0.5179, 0.3184], ["C", "2i", 0.2442, 0.1831, 0.0414], ["C", "2i", 0.2783, 0.0428, 0.1333], ["C", "2i", 0.278, 0.3869, 0.4074], ["C", "2i", 0.2969, 0.8541, 0.4938], ["C", "2i", 0.3064, 0.4352, 0.9341], ["C", "2i", 0.3359, 0.308, 0.0201], ["N", "2i", 0.0307, 0.8201, 0.6653], ["N", "2i", 0.1232, 0.9632, 0.2083], ["N", "2i", 0.1282, 0.0706, 0.5984], ["N", "2i", 0.1278, 0.1815, 0.9788], ["N", "2i", 0.1794, 0.7586, 0.5671], ["N", "2i", 0.2141, 0.621, 0.2475], ["N", "2i", 0.2737, 0.0084, 0.4997], ["H", "2i", 0.0182, 0.3048, 0.8525], ["H", "2i", 0.1199, 0.8739, 0.1837], ["H", "2i", 0.1628, 0.5178, 0.8106], ["H", "2i", 0.1759, 0.3331, 0.4488], ["H", "2i", 0.305, 0.4233, 0.4795], ["H", "2i", 0.3189, 0.0756, 0.2006], ["H", "2i", 0.3665, 0.5203, 0.9195], ["H", "2i", 0.374, 0.9693, 0.0762], ["H", "2i", 0.3786, 0.317, 0.3532], ["H", "2i", 0.417, 0.3063, 0.0636], ["Cl", "2i", 0.2657, 0.8597, 0.867], ["Cl", "2i", 0.4904, 0.7764, 0.3693]]}}, "measured": ["Measured at 150 K: a = 8.173 Å, b = 8.743 Å, c = 10.389 Å, α = 82.66°, β = 67.77° and γ = 79.57° (Stetsiuk et al., Dalton transactions, 2019; COD 7700450). The relaxed volume is 3.9% smaller. In the measured cell, the relaxed fractional coordinates put every atom but H within 0.13 Å of its measured place, and every H within 0.53 Å. A measured place of H is often rough, above all where it was found with X-rays, which hardly see H and put it too near the atom that it is bonded to. One C atom's nearest N in the measured crystal lies at 1.13 Å, and in the relaxed one those two lie 1.15 Å apart. Either the calculation or the measurement may be at fault, since published coordinates are often much less sure than the cell."], "notes_on_the_results": {"notes": ["DFT reaches this structure both by itself and after a learned potential has taken the relaxation's first steps. No distortion of lower symmetry was looked for, except any that an order of spins or orbitals brings, so the crystal may be unstable against one.", "Another state ties with parallel spins, which are shown by convention.", "The strongest bonds, judged by their lengths, form separate CuC₁₆N₁₂H₁₄Cl₄ and C₂H₃N groups, and the shortest contact between those is N–H at 1.89 Å. Between atoms other than H it is N–N at 2.90 Å.", "The magnetic order is undecided, since the lowest states are too close to rank with confidence. The spins lie 8.1 Å or more apart and hardly couple, so they would be paramagnetic at all but the lowest temperatures.", "The band gap is direct, at the zone-boundary point k = (0, 0.5, 0.5). Both edges of the gap belong to the majority spin. Here k is in the reciprocal axes of the conventional cell."]}, "run_times": {"relaxation_and_ground_state": ["The learned potential PET-MAD, first guess at the structure, which DFT may not use (59 atoms): 39 s on 4 vCPUs (AMD EPYC).", "r²SCAN+rVV10 single point, 18 runs: from 9 s (59 atoms, 12 k-points, light settings) to 24 s (59 atoms, 18 k-points, spin-polarised) on 16 vCPUs (AMD EPYC), summing to 4.5 min.", "r²SCAN+rVV10 relaxation, 5 runs (spin-polarised): from 55 s (59 atoms, 12 k-points, 13 steps) to 88 s (59 atoms, 18 k-points, 15 steps) on 16 vCPUs (AMD EPYC), summing to 5.6 min.", "r²SCAN+rVV10 single point with band energies, 2 runs (59 atoms, 72 k-points, spin-polarised): 64 s (bands at 7 k-points) and 65 s (bands at 68 k-points) on 16 vCPUs.", "Together these used 3.3 vCPU-hours."]}}